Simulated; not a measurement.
{"material": "A free film of zinc blende (F-43m) AlN with (110) faces, 8 layers of cations thick, at its crystal's own lattice, bare", "series": ["A free film of zinc blende (F-43m) AlN with (110) faces, at its crystal's own lattice, bare. What changes is the thickness.", "A free film of a compound in the phase zinc blende (F-43m) with (110) faces, 8 layers of cations thick, at its crystal's own lattice, bare. What changes is the compound."], "method": "Plane-wave PAW DFT in VASP 6.6.1, with static nuclei and a 600 eV cutoff, on a neutral periodic film of Al8N8 with 14 Å of vacuum and a dipole correction. It was cut from the crystal's r²SCAN+rVV10 structure (indexed on a cell of 4.362, 4.362 and 4.362 Å at 90.0°, 90.0° and 90.0°), with a face of 3.085 × 4.362 Å at 90.0°. Energies are on a 4×2 k-mesh that is shifted off Γ. Levels are on a 4×4 one with Γ, which can miss a band's edge, and so are HSE06's energies, as differences from r²SCAN+rVV10's. One-shot HSE06 is HSE06's energy and levels on r²SCAN+rVV10's orbitals, without self-consistency. There is no vibrational energy, substrate or electrode. The learned potential PET-MAD, with an electrostatic term of ours, relaxed 129 arrangements of a face on 1 cut between the layers of cations, with the inside held, and then 10 whole films. With its steps, r²SCAN+rVV10 relaxed 1 structure. No larger cell was searched, and no other phase unless the film fell into it. Every atom was free, with no symmetry. The other functionals' values are single points on that structure and on its crystal's. By our own marks, a film keeps its phase if at most a twentieth of its middle layers' bonds break, as few are new, and as vectors they lie within 0.35 Å of the crystal's on average. A bond that moves by over 1.2 Å counts as broken.", "known_errors": ["r²SCAN+rVV10's bare surface energies, as means over Wulff shapes, against 17 measured on oxides, nearly all by calorimetry on powders: 28% off on average (our mark is 25%), and 7 are too large in size; the changes between them are 79% off (mark 50%), and 37 of 49 go the right way. This missed our marks. The measurements disagree too: monoclinic ZrO2 has 3.45 J/m² by its heat of solution (Radha et al., 2009), and 1.93 by that of adsorbing water (Drazin and Castro, 2015).", "r²SCAN+rVV10's shifts of the outer atoms, against 18 from diffraction on TiO2, Al2O3, MgO and ZnO: 64% off on average (our mark is 40%), and 12 are too large in size; 16 of 18 have the right sign. This missed our marks.", "The crystals' ionisation energies in HSE06, one-shot or self-consistent, against 9 from photoemission on oxides and GaN: 7% off on average (our mark is 10%), and 3 are too large in size; the changes between them are 71% off (mark 50%), and 24 of 27 go the right way. This missed our marks.", "A search with twice the effort, from another seed, found a lower form, by over 0.02 J/m², in 0 of 40 bare films that keep their phase. The largest gain was 0.00 J/m², or 0% of their mean surface energy.", "The records give the forms so found, but a film with no such start may have missed as much.", "In PBEsol, Quantum ESPRESSO's energies for each area differ from VASP's by 1.1% on average, in 82 of our bare films.", "On average over the 39 of our bare AlN films that had both, one-shot HSE06 differs from self-consistent HSE06 by 0.2% in the energy for each area, +0.12 eV (+1.9%) in the ionisation energy and +0.01 eV (+0.3%) in the gap."], "thickness_at_the_crystal's_density_nm": 1.23, "r²SCAN+rVV10_phase": "Of the 24 bonds that its middle has as cut, it has broken 0, and it has made 0 new. As vectors they lie 0.04 Å from the crystal's. The coordination there is 4.0. So it keeps its phase.", "energies": {"about": "The film's energy over that of its crystal, for the area of its two faces, so it's their mean.", "surface_energy_J_per_m2": {"r²SCAN+rVV10": 2.748, "r²SCAN": 2.549, "PBEsol": 2.46, "LDA": 2.594, "one-shot HSE06": 2.461, "HSE06": 2.454, "spread_as_percent_of_the_main_value": 11}, "the_compound's_usual_phase": "wurtzite (P6₃mc)", "the_film's_energy_over_that_phase's_crystal_meV_per_cation": {"r²SCAN+rVV10": 624.7, "r²SCAN": 583.2, "PBEsol": 561.2, "LDA": 590.1, "one-shot HSE06": 568.2, "HSE06": 566.8}, "its_own_crystal's_part_of_that_meV_per_cation": {"r²SCAN+rVV10": 47.6, "r²SCAN": 48.1, "PBEsol": 44.7, "LDA": 45.3, "one-shot HSE06": 51.4, "HSE06": 51.5}}, "r²SCAN+rVV10_stress": {"about": "The film's stress beyond its crystal's, as the mean of its two faces. It's positive where a face would shrink, and x is along the cell's first axis.", "surface_stress_N_per_m": {"xx": -1.91, "yy": 0.08, "xy": 0.01}}, "levels_eV": {"the_top's_vacuum_over_the_bottom's": {"r²SCAN+rVV10": 0.0, "r²SCAN": 0.0, "PBEsol": 0.0, "LDA": 0.0, "HSE06": 0.0}, "about_the_edges": "Against the vacuum beside each face. The film's own edges are its last filled and first empty levels, wherever in the film they lie. The crystal's edges are those of the bulk, placed by the mean potential at the middle layers' cations, so they leave out surface states and confinement.", "the_film's_own_edges": {"r²SCAN+rVV10": {"top": {"ionisation_energy": 5.87, "electron_affinity": 2.67}, "bottom": {"ionisation_energy": 5.86, "electron_affinity": 2.67}, "gap": 3.2}, "one-shot HSE06": {"top": {"ionisation_energy": 6.49, "electron_affinity": 2.52}, "bottom": {"ionisation_energy": 6.49, "electron_affinity": 2.52}, "gap": 3.97}, "HSE06": {"top": {"ionisation_energy": 6.39, "electron_affinity": 2.4}, "bottom": {"ionisation_energy": 6.38, "electron_affinity": 2.4}, "gap": 3.98}}, "the_crystal's_edges": {"r²SCAN+rVV10": {"top": {"ionisation_energy": 6.47, "electron_affinity": 2.59}, "bottom": {"ionisation_energy": 6.47, "electron_affinity": 2.58}, "gap": 3.89}, "one-shot HSE06": {"top": {"ionisation_energy": 7.04, "electron_affinity": 2.57}, "bottom": {"ionisation_energy": 7.04, "electron_affinity": 2.57}, "gap": 4.47}, "HSE06": {"top": {"ionisation_energy": 6.92, "electron_affinity": 2.38}, "bottom": {"ionisation_energy": 6.92, "electron_affinity": 2.37}, "gap": 4.55}}}, "r²SCAN+rVV10_structure": {"about": "Coordinations are Hoppe's effective ones, with their weighted bond lengths. An anion's charge is Bader's, with its hydrogens'. A face's anions are those down to 1.2 Å under its outer layer of cations.", "space_group_within_0.05_A": "Pmn2_1", "its_cut_leaves_two_like_faces": true, "the_crystal": {"coordination": 4.0, "bond_A": 1.889, "bader_charge_e": 2.41, "anions": ["1 N on 4 cations at 1.89 Å, -2.41 e"]}, "layers_of_cations_from_the_top": {"coordination": [3.0, 4.0, 4.0, 4.0, 4.0, 4.0, 4.0, 3.0], "bond_A": [1.801, 1.885, 1.894, 1.889, 1.889, 1.894, 1.885, 1.801], "bader_charge_e": [2.35, 2.41, 2.4, 2.41, 2.41, 2.4, 2.41, 2.35]}, "spacings_between_them_A": [1.303, 1.603, 1.525, 1.553, 1.525, 1.604, 1.303], "their_changes_from_the_crystal's_percent": [-15.5, 4.0, -1.1, 0.7, -1.1, 4.0, -15.5], "each_face's_anions_and_any_foreign_ones_inside": {"top": ["1 N on 3 cations at 1.81 Å, -2.34 e"], "bottom": ["1 N on 3 cations at 1.81 Å, -2.34 e"]}, "cell_A": [[3.085, 0.0, 0.0], [0.0, 4.362, 0.0], [0.0, 0.0, 24.8]], "fractional_positions": {"N": "0.9981 0.2561 0.7171; 0.4980 0.7499 0.6558; 0.9981 0.2457 0.5935; 0.4981 0.7470 0.5310; 0.9982 0.2470 0.4690; 0.4982 0.7456 0.4065; 0.9981 0.2499 0.3442; 0.4982 0.7562 0.2829", "Al": "0.4981 0.4553 0.7100; 0.9981 0.9963 0.6574; 0.4982 0.4963 0.5928; 0.9982 0.9971 0.5313; 0.4982 0.4971 0.4687; 0.9982 0.9963 0.4072; 0.4982 0.4963 0.3425; 0.9982 0.9554 0.2900"}}, "run_times": ["a crystal's r²SCAN+rVV10 relaxation in VASP, with steps from PET-MAD, 2 runs (2 to 4 atoms): 86 to 162 s each on 8 vCPUs (AMD EPYC).", "a search of the faces with the learned potential PET-MAD, 2 runs (16 atoms): 62 to 188 s each on 16 vCPUs (AMD EPYC, Intel Xeon).", "a film's r²SCAN+rVV10 relaxation in VASP, with steps from PET-MAD (16 atoms): 225 s on 8 vCPUs (AMD EPYC).", "a film's single points in VASP, in r²SCAN+rVV10, r²SCAN, PBEsol and the LDA, with Bader's charges by critic2 (16 atoms): 227 s on 8 vCPUs (Intel Xeon).", "a film's one-shot HSE06 single point in VASP, after one in r²SCAN+rVV10 (16 atoms): 100 s on 16 vCPUs (AMD EPYC).", "a film's HSE06 single point in VASP, after one in r²SCAN+rVV10 (16 atoms): 401 s on 16 vCPUs (AMD EPYC).", "a crystal's single points in VASP, in r²SCAN+rVV10, r²SCAN, PBEsol and the LDA, with Bader's charges by critic2, 3 runs (2 to 4 atoms): 71 to 229 s each on 8 vCPUs (AMD EPYC, Intel Xeon).", "a crystal's one-shot HSE06 single point in VASP, after one in r²SCAN+rVV10, 3 runs (2 to 4 atoms): 40 to 73 s each on 8 vCPUs (AMD EPYC).", "a crystal's HSE06 single point in VASP, after one in r²SCAN+rVV10, 3 runs (2 to 4 atoms): 162 to 259 s each on 16 vCPUs (AMD EPYC, Intel Xeon)."]}